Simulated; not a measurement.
{"formula": "FeNi6Pd2", "space_group": "C2/m", "property": "plasma frequency and Fermi velocity", "method": {"name": "r²SCAN", "program": "The DFT code and BoltzTraP2 26.3.1", "known_error": "In our tests on 28 metals, its plasma frequencies missed the measured ones by 13% in the median and were mostly too high, most of all in the magnets Fe and FeSn, at 1.7 and 2.6 times the measured."}, "notes": ["BoltzTraP2 interpolated the bands from 4302 irreducible k-points. The sums over the Fermi surface are at 300 K, without spin–orbit coupling. The plasma frequency is Drude's, unscreened. All electrons are taken to have one mean free path λ, which isn't calculated. Correlations that make electrons heavier are left out.", "These are the figures of the magnetic order that is given, and can change much with that order.", "The remaining notes are on the crystal's structure and ground state.", "r²SCAN puts the magnetic metals Cr, Fe and Co too low in energy beside many of their compounds, so one that has been made can seem unstable, most of all where that element is among its competing phases.", "r²SCAN can give a metal moments that are too large, or that the real one lacks, and can choose the wrong order."], "structure": {"cell": {"a": 10.858, "b": 3.58, "c": 5.737, "beta": 108.4}, "sites": [["Fe", "2a", 0, 0, 0], ["Ni", "4i", 0.1202, 0, 0.6824], ["Ni", "4i", 0.2254, 0, 0.3254], ["Ni", "4i", 0.3305, 0, 0.0012], ["Pd", "4i", 0.4425, 0, 0.6697]], "relaxed_in": "r²SCAN", "starting_structure": "a calculated one from the Alexandria database"}, "values": {"plasma_frequency_eV": 5.53, "rms_fermi_velocity_1e5_m_per_s": 4.26, "resistivity_times_mean_free_path_1e-16_ohm_m2": 9.16, "lowest_plasma_frequency_eV": 5.1, "highest_plasma_frequency_eV": 5.91, "resistivity_times_mean_free_path_along_best_axis_1e-16_ohm_m2": 8.62, "resistivity_times_mean_free_path_along_worst_axis_1e-16_ohm_m2": 10.4, "spin_polarisation_of_current_percent": 54}, "ground_state": {"method": "r²SCAN", "program": "dft", "energy_above_hull_meV_per_atom": 50, "magnetic_order": "ferromagnetic"}, "notes_on_the_results": {"notes": ["The plasma frequency is 5.91 eV at 9° from the normal to the bc plane, 5.55 along b and 5.10 at 9° from c, with a root mean square of 5.53.", "The resistivity times λ is 8.62 × 10⁻¹⁶ Ω m² normal to the bc plane, 8.68 along b and 10.4 along c, with a harmonic mean of 9.16.", "The mean plasma frequency is 4.86 eV for the majority spin and 2.65 eV for the minority spin, which add in squares. In these sums the two spins have 0.13 and 0.63 states per eV and atom, with root-mean-square velocities of 9.21 and 2.23 × 10⁵ m/s. With one relaxation time, the current's spin polarisation is 54%, in favour of the majority spin."]}, "run_times": {"this_property": ["r²SCAN single point with band energies, 21 runs (9 atoms, 972 k-points, spin-polarised): from 26 s to 62 s (both of those: bands at 391 k-points) on 16 vCPUs (AMD EPYC), summing to 16 min.", "BoltzTraP2, band interpolation and Boltzmann transport, 3 runs (9 atoms): from 36 s (15 bands, 218 irreducible k-points) to 43 s (16 bands, 558 irreducible k-points) on 4 vCPUs (AMD EPYC), summing to 2.0 min.", "BoltzTraP2, band interpolation and Boltzmann transport (9 atoms, 16 bands, 4,302 irreducible k-points): 80 s on 32 vCPUs (AMD EPYC).", "Together these used 5.0 vCPU-hours."]}}